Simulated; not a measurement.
{"material": "amorphous Zr₀.₆Al₀.₄O₁.₁N₀.₄₇ on 4H-SiC", "family": "amorphous insulators on GaN and silicon carbide", "design": {"channel": "4H-SiC", "host": "Zr", "guest": "Al", "share": 0.4, "nitrogen": 0.3}, "what": "one periodic stack of amorphous Zr₀.₆Al₀.₄O₁.₁N₀.₄₇ and 4H-SiC(0001), with two interfaces", "formula": "Al16Zr24C120H24N22O51Si120", "method": "Quenched from the melt with the learned potential PET-MAD, and partly relaxed in r²SCAN with the channel's inner planes held. The barriers use this stack's line-up, HSE06 edges for the channel, and dielectric-dependent PBE0 edges for the vibrating glass. The channel is two mirrored halves, whose backs are capped with hydrogen and face each other across a gap.", "check_against_measurements": {"summary": "Barriers for holes were compared with 18 photoemission values from three groups, mostly of simple oxides on GaN. A change of insulator within one group's values was 0.63 eV off, against 1.03 eV for predicting no change, but among the metal oxides alone it was hardly better than predicting no change. Barriers for electrons failed the same check (1.6 eV off, no better than no change), and oxynitrides, the interface's own dipole and the other properties are unchecked.", "properties": {"barrier for holes": {"bar": "missed, with an error in a change of 0.63 eV, where 0.5 was allowed and predicting no change gives 1.03", "least_change_taken_as_resolved": "0.65 eV"}}, "failed": {"barrier for electrons": "an error in a change of 1.63 eV, against a bar of 0.50 and 1.60 for predicting no change"}}, "known_limit": "Against 12 measured cases on GaN and SiC, ten of this method's conduction edges were within about 0.8 eV, as often high as low. MgO's was about 3 eV too low, and that of an oxide of Al and Ti 1.5 eV too high. So a change in the barrier for electrons between insulators was no better than predicting none.", "caveats": ["By our own rule, a cell is partly crystallised if its cations' strongest Bragg peak is over half a perfect crystal's. Glassy ones have 0.15 to 0.4 of it, and some lie between.", "The hybrid's gaps of these glasses can miss those of real films by about 2 eV either way. Silica's is 9.9 eV against a measured 8.9 (Afanas'ev and Stesmans, 2000), and MgO's barriers on GaN are 2.3 eV for holes and 0.1 for electrons, against a measured 1.2 and 2.8 (Supardan and colleagues, 2019)."], "quench_ps": 13.8, "partly_crystallised": false, "strongest_bragg_peak_of_the_cations": 0.399, "barriers_ev": {"electrons": -0.386, "holes": 1.314}, "r2scan_gap_at_one_k_point_ev": 2.488, "largest_force_left_ev_angstrom": 0.067, "structure_from_learned_potential": {"lattice_angstrom": [[9.228, 5.328, 0.0], [-9.228, 5.328, 0.0], [0.0, 0.0, 43.778]], "sites_fractional": [["Si", 0.9965, 0.5038, 0.625], ["Si", 0.1644, 0.8367, 0.6246], ["Si", 0.9981, 0.0056, 0.6258], ["Si", 0.1647, 0.3428, 0.6273], ["Si", 0.3284, 0.6711, 0.6263], ["Si", 0.3306, 0.1767, 0.6271], ["Si", 0.4981, 0.5127, 0.6293], ["Si", 0.6647, 0.8413, 0.6264], ["Si", 0.4965, 0.0054, 0.6262], ["Si", 0.6638, 0.3394, 0.627], ["Si", 0.8318, 0.6696, 0.6244], ["Si", 0.8347, 0.1751, 0.6262], ["C", 0.1647, 0.6714, 0.6108], ["C", 0.3308, 0.0076, 0.6125], ["C", 0.1645, 0.1735, 0.6125], ["C", 0.3323, 0.5063, 0.6125], ["C", 0.4962, 0.8382, 0.6123], ["C", 0.4973, 0.3419, 0.6133], ["C", 0.6649, 0.6727, 0.6124], ["C", 0.8324, 0.0063, 0.6121], ["C", 0.6647, 0.171, 0.6124], ["C", 0.8296, 0.5024, 0.6107], ["C", 0.9988, 0.8387, 0.6115], ["C", 0.9993, 0.3382, 0.6111], ["Si", 0.1665, 0.6672, 0.5681], ["Si", 0.3331, 0.0017, 0.5687], ["Si", 0.1665, 0.1681, 0.5689], ["Si", 0.3333, 0.5009, 0.5691], ["Si", 0.4991, 0.834, 0.5688], ["Si", 0.4995, 0.3353, 0.5694], ["Si", 0.6656, 0.667, 0.5689], ["Si", 0.8333, 0.0012, 0.5687], ["Si", 0.6664, 0.1675, 0.5689], ["Si", 0.8323, 0.4997, 0.5682], ["Si", 0.9998, 0.8342, 0.5682], ["Si", 0.0, 0.3339, 0.5684], ["C", 0.1667, 0.5, 0.5542], ["C", 0.3333, 0.8333, 0.5542], ["C", 0.1667, 1.0, 0.5542], ["C", 0.3333, 0.3333, 0.5542], ["C", 0.5, 0.6667, 0.5542], ["C", 0.5, 0.1667, 0.5542], ["C", 0.6667, 0.5, 0.5542], ["C", 0.8333, 0.8333, 0.5542], ["C", 0.6667, 1.0, 0.5542], ["C", 0.8333, 0.3333, 0.5542], ["C", 0.0, 0.6667, 0.5542], ["C", 0.0, 0.1667, 0.5542], ["Si", 0.1667, 0.5, 0.511], ["Si", 0.3333, 0.8333, 0.511], ["Si", 0.1667, 1.0, 0.511], ["Si", 0.3333, 0.3333, 0.511], ["Si", 0.5, 0.6667, 0.511], ["Si", 0.5, 0.1667, 0.511], ["Si", 0.6667, 0.5, 0.511], ["Si", 0.8333, 0.8333, 0.511], ["Si", 0.6667, 1.0, 0.511], ["Si", 0.8333, 0.3333, 0.511], ["Si", 0.0, 0.6667, 0.511], ["Si", 0.0, 0.1667, 0.511], ["C", 0.1667, 0.6667, 0.4965], ["C", 0.3333, 0.0, 0.4965], ["C", 0.1667, 0.1667, 0.4965], ["C", 0.3333, 0.5, 0.4965], ["C", 0.5, 0.8333, 0.4965], ["C", 0.5, 0.3333, 0.4965], ["C", 0.6667, 0.6667, 0.4965], ["C", 0.8333, 0.0, 0.4965], ["C", 0.6667, 0.1667, 0.4965], ["C", 0.8333, 0.5, 0.4965], ["C", 0.0, 0.8333, 0.4965], ["C", 0.0, 0.3333, 0.4965], ["Si", 0.1667, 0.6667, 0.4534], ["Si", 0.3333, 0.0, 0.4534], ["Si", 0.1667, 0.1667, 0.4534], ["Si", 0.3333, 0.5, 0.4534], ["Si", 0.5, 0.8333, 0.4534], ["Si", 0.5, 0.3333, 0.4534], ["Si", 0.6667, 0.6667, 0.4534], ["Si", 0.8333, 0.0, 0.4534], ["Si", 0.6667, 0.1667, 0.4534], ["Si", 0.8333, 0.5, 0.4534], ["Si", 0.0, 0.8333, 0.4534], ["Si", 0.0, 0.3333, 0.4534], ["C", 1.0, 0.5, 0.4392], ["C", 0.1667, 0.8333, 0.4392], ["C", 0.0, 0.0, 0.4392], ["C", 0.1667, 0.3333, 0.4392], ["C", 0.3333, 0.6667, 0.4392], ["C", 0.3333, 0.1667, 0.4392], ["C", 0.5, 0.5, 0.4392], ["C", 0.6667, 0.8333, 0.4392], ["C", 0.5, 1.0, 0.4392], ["C", 0.6667, 0.3333, 0.4392], ["C", 0.8333, 0.6667, 0.4392], ["C", 0.8333, 0.1667, 0.4392], ["Si", 1.0, 0.5, 0.3959], ["Si", 0.1667, 0.8333, 0.3959], ["Si", 0.0, 0.0, 0.3959], ["Si", 0.1667, 0.3333, 0.3959], ["Si", 0.3333, 0.6667, 0.3959], ["Si", 0.3333, 0.1667, 0.3959], ["Si", 0.5, 0.5, 0.3959], ["Si", 0.6667, 0.8333, 0.3959], ["Si", 0.5, 1.0, 0.3959], ["Si", 0.6667, 0.3333, 0.3959], ["Si", 0.8333, 0.6667, 0.3959], ["Si", 0.8333, 0.1667, 0.3959], ["C", 0.1667, 0.6667, 0.3815], ["C", 0.3333, 0.0, 0.3815], ["C", 0.1667, 0.1667, 0.3815], ["C", 0.3333, 0.5, 0.3815], ["C", 0.5, 0.8333, 0.3815], ["C", 0.5, 0.3333, 0.3815], ["C", 0.6667, 0.6667, 0.3815], ["C", 0.8333, 0.0, 0.3815], ["C", 0.6667, 0.1667, 0.3815], ["C", 0.8333, 0.5, 0.3815], ["C", 0.0, 0.8333, 0.3815], ["C", 0.0, 0.3333, 0.3815], ["H", 0.1667, 0.6667, 0.3571], ["H", 0.3333, 0.0, 0.3571], ["H", 0.1667, 0.1667, 0.3571], ["H", 0.3333, 0.5, 0.3571], ["H", 0.5, 0.8333, 0.3571], ["H", 0.5, 0.3333, 0.3571], ["H", 0.6667, 0.6667, 0.3571], ["H", 0.8333, 0.0, 0.3571], ["H", 0.6667, 0.1667, 0.3571], ["H", 0.8333, 0.5, 0.3571], ["H", 0.0, 0.8333, 0.3571], ["H", 0.0, 0.3333, 0.3571], ["Si", 0.0034, 0.5017, 0.9987], ["Si", 0.1661, 0.8346, 0.9993], ["Si", 0.0037, 0.9989, 0.9997], ["Si", 0.1714, 0.3325, 0.0029], ["Si", 0.3327, 0.6677, 0.0017], ["Si", 0.3365, 0.1668, 0.999], ["Si", 0.5028, 0.5009, 0.0002], ["Si", 0.6642, 0.831, 0.0002], ["Si", 0.5019, 0.9967, 0.0012], ["Si", 0.6657, 0.3316, 0.9983], ["Si", 0.8363, 0.6745, 0.9964], ["Si", 0.8366, 0.165, 0.0007], ["C", 0.1666, 0.6678, 0.0148], ["C", 0.3362, 0.0011, 0.0137], ["C", 0.1697, 0.1647, 0.0147], ["C", 0.3359, 0.5015, 0.0147], ["C", 0.5006, 0.8324, 0.0157], ["C", 0.5008, 0.3328, 0.0139], ["C", 0.6686, 0.6676, 0.0141], ["C", 0.8345, 0.9975, 0.0135], ["C", 0.6691, 0.1663, 0.0138], ["C", 0.8336, 0.5019, 0.0114], ["C", 0.0009, 0.8341, 0.0145], ["C", 0.0018, 0.3332, 0.0148], ["Si", 0.1661, 0.6669, 0.0575], ["Si", 0.3336, 0.0003, 0.0572], ["Si", 0.1673, 0.1656, 0.0577], ["Si", 0.334, 0.5006, 0.0579], ["Si", 0.5001, 0.8332, 0.0582], ["Si", 0.5002, 0.3332, 0.0572], ["Si", 0.6676, 0.6669, 0.0571], ["Si", 0.8336, 0.9992, 0.0573], ["Si", 0.6673, 0.167, 0.0573], ["Si", 0.8333, 0.5008, 0.056], ["Si", 0.9996, 0.8329, 0.0572], ["Si", 0.9999, 0.3336, 0.0577], ["C", 0.1667, 0.5, 0.0718], ["C", 0.3333, 0.8333, 0.0718], ["C", 0.1667, 1.0, 0.0718], ["C", 0.3333, 0.3333, 0.0718], ["C", 0.5, 0.6667, 0.0718], ["C", 0.5, 0.1667, 0.0718], ["C", 0.6667, 0.5, 0.0718], ["C", 0.8333, 0.8333, 0.0718], ["C", 0.6667, 1.0, 0.0718], ["C", 0.8333, 0.3333, 0.0718], ["C", 0.0, 0.6667, 0.0718], ["C", 0.0, 0.1667, 0.0718], ["Si", 0.1667, 0.5, 0.115], ["Si", 0.3333, 0.8333, 0.115], ["Si", 0.1667, 1.0, 0.115], ["Si", 0.3333, 0.3333, 0.115], ["Si", 0.5, 0.6667, 0.115], ["Si", 0.5, 0.1667, 0.115], ["Si", 0.6667, 0.5, 0.115], ["Si", 0.8333, 0.8333, 0.115], ["Si", 0.6667, 1.0, 0.115], ["Si", 0.8333, 0.3333, 0.115], ["Si", 0.0, 0.6667, 0.115], ["Si", 0.0, 0.1667, 0.115], ["C", 0.1667, 0.6667, 0.1294], ["C", 0.3333, 0.0, 0.1294], ["C", 0.1667, 0.1667, 0.1294], ["C", 0.3333, 0.5, 0.1294], ["C", 0.5, 0.8333, 0.1294], ["C", 0.5, 0.3333, 0.1294], ["C", 0.6667, 0.6667, 0.1294], ["C", 0.8333, 0.0, 0.1294], ["C", 0.6667, 0.1667, 0.1294], ["C", 0.8333, 0.5, 0.1294], ["C", 0.0, 0.8333, 0.1294], ["C", 0.0, 0.3333, 0.1294], ["Si", 0.1667, 0.6667, 0.1726], ["Si", 0.3333, 0.0, 0.1726], ["Si", 0.1667, 0.1667, 0.1726], ["Si", 0.3333, 0.5, 0.1726], ["Si", 0.5, 0.8333, 0.1726], ["Si", 0.5, 0.3333, 0.1726], ["Si", 0.6667, 0.6667, 0.1726], ["Si", 0.8333, 0.0, 0.1726], ["Si", 0.6667, 0.1667, 0.1726], ["Si", 0.8333, 0.5, 0.1726], ["Si", 0.0, 0.8333, 0.1726], ["Si", 0.0, 0.3333, 0.1726], ["C", 1.0, 0.5, 0.1868], ["C", 0.1667, 0.8333, 0.1868], ["C", 0.0, 0.0, 0.1868], ["C", 0.1667, 0.3333, 0.1868], ["C", 0.3333, 0.6667, 0.1868], ["C", 0.3333, 0.1667, 0.1868], ["C", 0.5, 0.5, 0.1868], ["C", 0.6667, 0.8333, 0.1868], ["C", 0.5, 1.0, 0.1868], ["C", 0.6667, 0.3333, 0.1868], ["C", 0.8333, 0.6667, 0.1868], ["C", 0.8333, 0.1667, 0.1868], ["Si", 1.0, 0.5, 0.2301], ["Si", 0.1667, 0.8333, 0.2301], ["Si", 0.0, 0.0, 0.2301], ["Si", 0.1667, 0.3333, 0.2301], ["Si", 0.3333, 0.6667, 0.2301], ["Si", 0.3333, 0.1667, 0.2301], ["Si", 0.5, 0.5, 0.2301], ["Si", 0.6667, 0.8333, 0.2301], ["Si", 0.5, 1.0, 0.2301], ["Si", 0.6667, 0.3333, 0.2301], ["Si", 0.8333, 0.6667, 0.2301], ["Si", 0.8333, 0.1667, 0.2301], ["C", 0.1667, 0.6667, 0.2445], ["C", 0.3333, 0.0, 0.2445], ["C", 0.1667, 0.1667, 0.2445], ["C", 0.3333, 0.5, 0.2445], ["C", 0.5, 0.8333, 0.2445], ["C", 0.5, 0.3333, 0.2445], ["C", 0.6667, 0.6667, 0.2445], ["C", 0.8333, 0.0, 0.2445], ["C", 0.6667, 0.1667, 0.2445], ["C", 0.8333, 0.5, 0.2445], ["C", 0.0, 0.8333, 0.2445], ["C", 0.0, 0.3333, 0.2445], ["H", 0.1667, 0.6667, 0.2689], ["H", 0.3333, 0.0, 0.2689], ["H", 0.1667, 0.1667, 0.2689], ["H", 0.3333, 0.5, 0.2689], ["H", 0.5, 0.8333, 0.2689], ["H", 0.5, 0.3333, 0.2689], ["H", 0.6667, 0.6667, 0.2689], ["H", 0.8333, 0.0, 0.2689], ["H", 0.6667, 0.1667, 0.2689], ["H", 0.8333, 0.5, 0.2689], ["H", 0.0, 0.8333, 0.2689], ["H", 0.0, 0.3333, 0.2689], ["O", 0.3122, 0.1836, 0.7713], ["Zr", 0.7058, 0.2391, 0.87], ["Zr", 0.0272, 0.6112, 0.8681], ["O", 0.1002, 0.1687, 0.8528], ["Zr", 0.972, 0.1799, 0.8184], ["N", 0.8367, 0.7042, 0.9576], ["O", 0.5081, 0.5055, 0.9631], ["Al", 0.42, 0.1615, 0.8454], ["O", 0.6618, 0.8489, 0.6632], ["O", 0.842, 0.6684, 0.6618], ["O", 0.0901, 0.9798, 0.9061], ["O", 0.369, 0.4654, 0.7904], ["Al", 0.738, 0.9404, 0.8678], ["Zr", 0.9461, 0.8226, 0.6958], ["Zr", 0.3952, 0.7125, 0.876], ["N", 0.4429, 0.9776, 0.7858], ["O", 0.7168, 0.5263, 0.7106], ["Zr", 0.1628, 0.3636, 0.8766], ["O", 0.8487, 0.9035, 0.8433], ["N", 0.9964, 0.5075, 0.6636], ["O", 0.164, 0.5505, 0.8954], ["O", 0.8593, 0.1713, 0.9628], ["Zr", 0.7847, 0.7991, 0.7978], ["Zr", 0.169, 0.6814, 0.9357], ["O", 0.457, 0.3437, 0.8435], ["O", 0.3118, 0.3229, 0.901], ["O", 0.3381, 0.6833, 0.9641], ["Al", 0.3605, 0.3596, 0.7586], ["N", 0.6652, 0.3471, 0.6663], ["O", 0.1609, 0.5291, 0.7116], ["O", 0.3013, 0.6966, 0.7783], ["Al", 0.488, 0.8183, 0.9418], ["N", 0.653, 0.0739, 0.7376], ["N", 0.0023, 0.6716, 0.7111], ["N", 0.009, 0.7511, 0.8391], ["Zr", 0.5167, 0.3714, 0.6957], ["O", 0.7975, 0.1226, 0.7924], ["N", 0.4902, 0.197, 0.8869], ["O", 0.6282, 0.5189, 0.8988], ["O", 0.4699, 0.6834, 0.717], ["Al", 0.1516, 0.6629, 0.6841], ["O", 0.1397, 0.001, 0.7126], ["N", 0.5576, 0.8645, 0.8514], ["O", 0.7732, 0.8027, 0.714], ["N", 0.1557, 0.8326, 0.9608], ["O", 0.3116, 0.3606, 0.7191], ["Al", 0.8329, 0.098, 0.9231], ["Al", 0.0105, 0.8381, 0.9387], ["O", 0.5063, 0.9829, 0.9632], ["Al", 0.7281, 0.5069, 0.7497], ["O", 0.6404, 0.3027, 0.9615], ["Al", 0.4739, 0.4991, 0.8252], ["Zr", 0.1219, 0.6928, 0.7474], ["O", 0.5372, 0.4034, 0.7506], ["O", 0.1679, 0.8293, 0.663], ["O", 0.3263, 0.1845, 0.6658], ["Zr", 0.2117, 0.5183, 0.8078], ["Zr", 0.1757, 0.1707, 0.9323], ["O", 0.3713, 0.8384, 0.9133], ["Al", 0.0028, 0.3629, 0.6885], ["Al", 0.8438, 0.5034, 0.6866], ["N", 0.0255, 0.2373, 0.9142], ["Zr", 0.133, 0.1823, 0.6951], ["N", 0.0236, 0.4959, 0.96], ["Al", 0.0222, 0.3355, 0.9485], ["Al", 0.4817, 0.3668, 0.8848], ["O", 0.6412, 0.8265, 0.9626], ["Zr", 0.8625, 0.2479, 0.7513], ["Zr", 0.5292, 0.1802, 0.7611], ["O", 0.5765, 0.1629, 0.8315], ["O", 0.1691, 0.3218, 0.9651], ["Zr", 0.4822, 0.8453, 0.7477], ["N", 0.2456, 0.023, 0.8298], ["N", 0.3455, 0.525, 0.849], ["O", 0.0488, 0.5869, 0.7943], ["O", 0.9953, 0.2145, 0.719], ["N", 0.4932, 0.5335, 0.6698], ["N", 0.8461, 0.352, 0.7133], ["Zr", 0.841, 0.5333, 0.8069], ["O", 0.999, 0.0167, 0.7946], ["O", 0.048, 0.3881, 0.841], ["Zr", 0.5284, 0.1433, 0.9319], ["O", 0.8285, 0.4486, 0.855], ["O", 0.7844, 0.9329, 0.9055], ["O", 0.3341, 0.1667, 0.9606], ["O", 0.023, 0.7081, 0.9066], ["Zr", 0.6698, 0.1681, 0.6929], ["Zr", 0.6475, 0.6446, 0.9334], ["N", 0.7436, 0.3619, 0.7743], ["N", 0.1606, 0.3511, 0.6669], ["O", 0.2298, 0.6934, 0.8437], ["O", 0.1415, 0.8681, 0.7734], ["O", 0.7998, 0.1227, 0.8522], ["N", 0.7025, 0.1538, 0.9117], ["O", 0.8414, 0.1902, 0.664], ["O", 0.6627, 0.6083, 0.8211], ["O", 0.4892, 0.0135, 0.6642], ["O", 0.0025, 0.0044, 0.664], ["Al", 0.3196, 0.5287, 0.6922], ["O", 0.5049, 0.701, 0.9133], ["Zr", 0.3183, 0.993, 0.6952], ["Zr", 0.2294, 0.8276, 0.8108], ["Zr", 0.6057, 0.9933, 0.8131], ["N", 0.3072, 0.8334, 0.7222], ["O", 0.3092, 0.6643, 0.6642], ["O", 0.6233, 0.8333, 0.784], ["Zr", 0.0551, 0.9492, 0.8585], ["Al", 0.6143, 0.7179, 0.6912], ["N", 0.8348, 0.6661, 0.7739], ["Al", 0.1706, 0.0359, 0.7888], ["N", 0.4832, 0.1731, 0.7154], ["O", 0.0689, 0.3294, 0.784], ["O", 0.019, 0.0043, 0.9616]]}, "structure_after_r2scan": {"lattice_angstrom": [[9.228, 5.328, 0.0], [-9.228, 5.328, 0.0], [0.0, 0.0, 43.778]], "sites_fractional": [["Si", 0.9968, 0.4996, 0.6248], ["Si", 0.1656, 0.8328, 0.6245], ["Si", 0.9982, 0.0008, 0.6259], ["Si", 0.1652, 0.3383, 0.6273], ["Si", 0.3294, 0.6671, 0.6258], ["Si", 0.3313, 0.1717, 0.6271], ["Si", 0.4988, 0.5079, 0.6291], ["Si", 0.665, 0.8368, 0.6263], ["Si", 0.4976, 0.0017, 0.626], ["Si", 0.6646, 0.3354, 0.6271], ["Si", 0.8328, 0.6664, 0.6245], ["Si", 0.8351, 0.1709, 0.6258], ["C", 0.1652, 0.6677, 0.6107], ["C", 0.3316, 0.0038, 0.6124], ["C", 0.1649, 0.1694, 0.6126], ["C", 0.3329, 0.5026, 0.6123], ["C", 0.4969, 0.8348, 0.6122], ["C", 0.4979, 0.3379, 0.6134], ["C", 0.6659, 0.6693, 0.6124], ["C", 0.8327, 0.0023, 0.6121], ["C", 0.6654, 0.1678, 0.6123], ["C", 0.8303, 0.4996, 0.6108], ["C", 0.9997, 0.8352, 0.6115], ["C", 0.9998, 0.3347, 0.6109], ["Si", 0.1665, 0.6666, 0.5681], ["Si", 0.3332, 0.001, 0.5687], ["Si", 0.1665, 0.1674, 0.569], ["Si", 0.3334, 0.5001, 0.569], ["Si", 0.4993, 0.8334, 0.5687], ["Si", 0.4995, 0.3346, 0.5694], ["Si", 0.6658, 0.6664, 0.5689], ["Si", 0.8333, 0.0004, 0.5687], ["Si", 0.6665, 0.1669, 0.5688], ["Si", 0.8323, 0.4993, 0.5682], ["Si", 1.0, 0.8337, 0.5683], ["Si", 0.0002, 0.3333, 0.5684], ["C", 0.1667, 0.5, 0.5542], ["C", 0.3333, 0.8333, 0.5542], ["C", 0.1667, 1.0, 0.5542], ["C", 0.3333, 0.3333, 0.5542], ["C", 0.5, 0.6667, 0.5542], ["C", 0.5, 0.1667, 0.5542], ["C", 0.6667, 0.5, 0.5542], ["C", 0.8333, 0.8333, 0.5542], ["C", 0.6667, 1.0, 0.5542], ["C", 0.8333, 0.3333, 0.5542], ["C", 0.0, 0.6667, 0.5542], ["C", 0.0, 0.1667, 0.5542], ["Si", 0.1667, 0.5, 0.511], ["Si", 0.3333, 0.8333, 0.511], ["Si", 0.1667, 1.0, 0.511], ["Si", 0.3333, 0.3333, 0.511], ["Si", 0.5, 0.6667, 0.511], ["Si", 0.5, 0.1667, 0.511], ["Si", 0.6667, 0.5, 0.511], ["Si", 0.8333, 0.8333, 0.511], ["Si", 0.6667, 1.0, 0.511], ["Si", 0.8333, 0.3333, 0.511], ["Si", 0.0, 0.6667, 0.511], ["Si", 0.0, 0.1667, 0.511], ["C", 0.1667, 0.6667, 0.4965], ["C", 0.3333, 0.0, 0.4965], ["C", 0.1667, 0.1667, 0.4965], ["C", 0.3333, 0.5, 0.4965], ["C", 0.5, 0.8333, 0.4965], ["C", 0.5, 0.3333, 0.4965], ["C", 0.6667, 0.6667, 0.4965], ["C", 0.8333, 0.0, 0.4965], ["C", 0.6667, 0.1667, 0.4965], ["C", 0.8333, 0.5, 0.4965], ["C", 0.0, 0.8333, 0.4965], ["C", 0.0, 0.3333, 0.4965], ["Si", 0.1667, 0.6667, 0.4534], ["Si", 0.3333, 0.0, 0.4534], ["Si", 0.1667, 0.1667, 0.4534], ["Si", 0.3333, 0.5, 0.4534], ["Si", 0.5, 0.8333, 0.4534], ["Si", 0.5, 0.3333, 0.4534], ["Si", 0.6667, 0.6667, 0.4534], ["Si", 0.8333, 0.0, 0.4534], ["Si", 0.6667, 0.1667, 0.4534], ["Si", 0.8333, 0.5, 0.4534], ["Si", 0.0, 0.8333, 0.4534], ["Si", 0.0, 0.3333, 0.4534], ["C", 1.0, 0.5, 0.4392], ["C", 0.1667, 0.8333, 0.4392], ["C", 0.0, 0.0, 0.4392], ["C", 0.1667, 0.3333, 0.4392], ["C", 0.3333, 0.6667, 0.4392], ["C", 0.3333, 0.1667, 0.4392], ["C", 0.5, 0.5, 0.4392], ["C", 0.6667, 0.8333, 0.4392], ["C", 0.5, 1.0, 0.4392], ["C", 0.6667, 0.3333, 0.4392], ["C", 0.8333, 0.6667, 0.4392], ["C", 0.8333, 0.1667, 0.4392], ["Si", 1.0, 0.5, 0.3959], ["Si", 0.1667, 0.8333, 0.3959], ["Si", 0.0, 0.0, 0.3959], ["Si", 0.1667, 0.3333, 0.3959], ["Si", 0.3333, 0.6667, 0.3959], ["Si", 0.3333, 0.1667, 0.3959], ["Si", 0.5, 0.5, 0.3959], ["Si", 0.6667, 0.8333, 0.3959], ["Si", 0.5, 1.0, 0.3959], ["Si", 0.6667, 0.3333, 0.3959], ["Si", 0.8333, 0.6667, 0.3959], ["Si", 0.8333, 0.1667, 0.3959], ["C", 0.1667, 0.6667, 0.3815], ["C", 0.3333, 0.0, 0.3815], ["C", 0.1667, 0.1667, 0.3815], ["C", 0.3333, 0.5, 0.3815], ["C", 0.5, 0.8333, 0.3815], ["C", 0.5, 0.3333, 0.3815], ["C", 0.6667, 0.6667, 0.3815], ["C", 0.8333, 0.0, 0.3815], ["C", 0.6667, 0.1667, 0.3815], ["C", 0.8333, 0.5, 0.3815], ["C", 0.0, 0.8333, 0.3815], ["C", 0.0, 0.3333, 0.3815], ["H", 0.1667, 0.6667, 0.3571], ["H", 0.3333, 0.0, 0.3571], ["H", 0.1667, 0.1667, 0.3571], ["H", 0.3333, 0.5, 0.3571], ["H", 0.5, 0.8333, 0.3571], ["H", 0.5, 0.3333, 0.3571], ["H", 0.6667, 0.6667, 0.3571], ["H", 0.8333, 0.0, 0.3571], ["H", 0.6667, 0.1667, 0.3571], ["H", 0.8333, 0.5, 0.3571], ["H", 0.0, 0.8333, 0.3571], ["H", 0.0, 0.3333, 0.3571], ["Si", 0.0029, 0.4978, 0.9982], ["Si", 0.1657, 0.8312, 0.9992], ["Si", 0.0028, 0.9968, 0.0001], ["Si", 0.1711, 0.3302, 0.0026], ["Si", 0.3325, 0.6647, 0.0016], ["Si", 0.3367, 0.1647, 0.9993], ["Si", 0.5028, 0.4986, 0.0], ["Si", 0.6638, 0.829, 1.0], ["Si", 0.5007, 0.9934, 0.0011], ["Si", 0.6659, 0.329, 0.9983], ["Si", 0.8359, 0.6711, 0.9964], ["Si", 0.8363, 0.1624, 0.0007], ["C", 0.1663, 0.6648, 0.0145], ["C", 0.3356, 0.9983, 0.0136], ["C", 0.1695, 0.1629, 0.0147], ["C", 0.3357, 0.499, 0.0145], ["C", 0.5001, 0.8297, 0.0155], ["C", 0.5013, 0.3311, 0.0138], ["C", 0.6684, 0.6656, 0.0139], ["C", 0.8338, 0.9954, 0.0136], ["C", 0.6687, 0.1636, 0.0135], ["C", 0.8339, 0.4993, 0.0113], ["C", 0.0007, 0.8318, 0.0144], ["C", 0.0016, 0.3305, 0.0146], ["Si", 0.166, 0.6663, 0.0574], ["Si", 0.3334, 0.9997, 0.0572], ["Si", 0.1673, 0.1654, 0.0577], ["Si", 0.3339, 0.5001, 0.0577], ["Si", 0.4999, 0.8326, 0.0581], ["Si", 0.5003, 0.3329, 0.0571], ["Si", 0.6675, 0.6666, 0.057], ["Si", 0.8333, 0.9986, 0.0573], ["Si", 0.6671, 0.1664, 0.0572], ["Si", 0.8333, 0.5004, 0.056], ["Si", 0.9996, 0.8325, 0.0572], ["Si", 0.9999, 0.3332, 0.0576], ["C", 0.1667, 0.5, 0.0718], ["C", 0.3333, 0.8333, 0.0718], ["C", 0.1667, 1.0, 0.0718], ["C", 0.3333, 0.3333, 0.0718], ["C", 0.5, 0.6667, 0.0718], ["C", 0.5, 0.1667, 0.0718], ["C", 0.6667, 0.5, 0.0718], ["C", 0.8333, 0.8333, 0.0718], ["C", 0.6667, 1.0, 0.0718], ["C", 0.8333, 0.3333, 0.0718], ["C", 0.0, 0.6667, 0.0718], ["C", 0.0, 0.1667, 0.0718], ["Si", 0.1667, 0.5, 0.115], ["Si", 0.3333, 0.8333, 0.115], ["Si", 0.1667, 1.0, 0.115], ["Si", 0.3333, 0.3333, 0.115], ["Si", 0.5, 0.6667, 0.115], ["Si", 0.5, 0.1667, 0.115], ["Si", 0.6667, 0.5, 0.115], ["Si", 0.8333, 0.8333, 0.115], ["Si", 0.6667, 1.0, 0.115], ["Si", 0.8333, 0.3333, 0.115], ["Si", 0.0, 0.6667, 0.115], ["Si", 0.0, 0.1667, 0.115], ["C", 0.1667, 0.6667, 0.1294], ["C", 0.3333, 0.0, 0.1294], ["C", 0.1667, 0.1667, 0.1294], ["C", 0.3333, 0.5, 0.1294], ["C", 0.5, 0.8333, 0.1294], ["C", 0.5, 0.3333, 0.1294], ["C", 0.6667, 0.6667, 0.1294], ["C", 0.8333, 0.0, 0.1294], ["C", 0.6667, 0.1667, 0.1294], ["C", 0.8333, 0.5, 0.1294], ["C", 0.0, 0.8333, 0.1294], ["C", 0.0, 0.3333, 0.1294], ["Si", 0.1667, 0.6667, 0.1726], ["Si", 0.3333, 0.0, 0.1726], ["Si", 0.1667, 0.1667, 0.1726], ["Si", 0.3333, 0.5, 0.1726], ["Si", 0.5, 0.8333, 0.1726], ["Si", 0.5, 0.3333, 0.1726], ["Si", 0.6667, 0.6667, 0.1726], ["Si", 0.8333, 0.0, 0.1726], ["Si", 0.6667, 0.1667, 0.1726], ["Si", 0.8333, 0.5, 0.1726], ["Si", 0.0, 0.8333, 0.1726], ["Si", 0.0, 0.3333, 0.1726], ["C", 1.0, 0.5, 0.1868], ["C", 0.1667, 0.8333, 0.1868], ["C", 0.0, 0.0, 0.1868], ["C", 0.1667, 0.3333, 0.1868], ["C", 0.3333, 0.6667, 0.1868], ["C", 0.3333, 0.1667, 0.1868], ["C", 0.5, 0.5, 0.1868], ["C", 0.6667, 0.8333, 0.1868], ["C", 0.5, 1.0, 0.1868], ["C", 0.6667, 0.3333, 0.1868], ["C", 0.8333, 0.6667, 0.1868], ["C", 0.8333, 0.1667, 0.1868], ["Si", 1.0, 0.5, 0.2301], ["Si", 0.1667, 0.8333, 0.2301], ["Si", 0.0, 0.0, 0.2301], ["Si", 0.1667, 0.3333, 0.2301], ["Si", 0.3333, 0.6667, 0.2301], ["Si", 0.3333, 0.1667, 0.2301], ["Si", 0.5, 0.5, 0.2301], ["Si", 0.6667, 0.8333, 0.2301], ["Si", 0.5, 1.0, 0.2301], ["Si", 0.6667, 0.3333, 0.2301], ["Si", 0.8333, 0.6667, 0.2301], ["Si", 0.8333, 0.1667, 0.2301], ["C", 0.1667, 0.6667, 0.2445], ["C", 0.3333, 0.0, 0.2445], ["C", 0.1667, 0.1667, 0.2445], ["C", 0.3333, 0.5, 0.2445], ["C", 0.5, 0.8333, 0.2445], ["C", 0.5, 0.3333, 0.2445], ["C", 0.6667, 0.6667, 0.2445], ["C", 0.8333, 0.0, 0.2445], ["C", 0.6667, 0.1667, 0.2445], ["C", 0.8333, 0.5, 0.2445], ["C", 0.0, 0.8333, 0.2445], ["C", 0.0, 0.3333, 0.2445], ["H", 0.1667, 0.6667, 0.2689], ["H", 0.3333, 0.0, 0.2689], ["H", 0.1667, 0.1667, 0.2689], ["H", 0.3333, 0.5, 0.2689], ["H", 0.5, 0.8333, 0.2689], ["H", 0.5, 0.3333, 0.2689], ["H", 0.6667, 0.6667, 0.2689], ["H", 0.8333, 0.0, 0.2689], ["H", 0.6667, 0.1667, 0.2689], ["H", 0.8333, 0.5, 0.2689], ["H", 0.0, 0.8333, 0.2689], ["H", 0.0, 0.3333, 0.2689], ["O", 0.3152, 0.1676, 0.7717], ["Zr", 0.7057, 0.2202, 0.8703], ["Zr", 0.0281, 0.595, 0.8679], ["O", 0.0991, 0.1487, 0.8533], ["Zr", 0.9757, 0.163, 0.8181], ["N", 0.8378, 0.6994, 0.9575], ["O", 0.5085, 0.5023, 0.9628], ["Al", 0.4182, 0.1441, 0.8466], ["O", 0.6604, 0.84, 0.6631], ["O", 0.8435, 0.6635, 0.662], ["O", 0.0917, 0.9729, 0.9071], ["O", 0.3731, 0.4502, 0.7905], ["Al", 0.742, 0.9241, 0.8681], ["Zr", 0.9481, 0.814, 0.6964], ["Zr", 0.3973, 0.6979, 0.8758], ["N", 0.4475, 0.9615, 0.7856], ["O", 0.7201, 0.5182, 0.711], ["Zr", 0.1616, 0.347, 0.8764], ["O", 0.8524, 0.8856, 0.8437], ["N", 0.9977, 0.5002, 0.6635], ["O", 0.1621, 0.535, 0.8953], ["O", 0.8603, 0.1663, 0.9628], ["Zr", 0.7874, 0.7825, 0.7982], ["Zr", 0.1676, 0.6758, 0.9355], ["O", 0.4579, 0.3266, 0.8436], ["O", 0.3127, 0.3116, 0.9009], ["O", 0.3373, 0.6779, 0.9638], ["Al", 0.361, 0.3431, 0.7588], ["N", 0.6676, 0.3412, 0.6664], ["O", 0.1642, 0.5228, 0.7113], ["O", 0.3073, 0.6817, 0.7778], ["Al", 0.4862, 0.8111, 0.9415], ["N", 0.656, 0.0645, 0.7374], ["N", 0.007, 0.6643, 0.7106], ["N", 0.0072, 0.7304, 0.8372], ["Zr", 0.5193, 0.363, 0.6961], ["O", 0.8006, 0.1112, 0.7927], ["N", 0.4925, 0.1865, 0.8878], ["O", 0.6277, 0.5125, 0.8985], ["O", 0.4705, 0.6705, 0.7165], ["Al", 0.1538, 0.6558, 0.6833], ["O", 0.1421, 0.9947, 0.7126], ["N", 0.5619, 0.8444, 0.8508], ["O", 0.7747, 0.7953, 0.7139], ["N", 0.1552, 0.8269, 0.9605], ["O", 0.3123, 0.347, 0.7194], ["Al", 0.8324, 0.0827, 0.9241], ["Al", 0.0107, 0.8384, 0.9398], ["O", 0.5016, 0.9752, 0.963], ["Al", 0.7283, 0.4909, 0.7499], ["O", 0.6448, 0.302, 0.9612], ["Al", 0.4762, 0.4824, 0.8254], ["Zr", 0.1263, 0.6753, 0.7462], ["O", 0.5375, 0.3881, 0.75], ["O", 0.1705, 0.8236, 0.6628], ["O", 0.3279, 0.1764, 0.6658], ["Zr", 0.2146, 0.5019, 0.8072], ["Zr", 0.1775, 0.1648, 0.9328], ["O", 0.3688, 0.8253, 0.9122], ["Al", 0.004, 0.3543, 0.6884], ["Al", 0.8452, 0.4949, 0.6867], ["N", 0.0236, 0.2268, 0.914], ["Zr", 0.1355, 0.1745, 0.6949], ["N", 0.0236, 0.4904, 0.9595], ["Al", 0.0219, 0.3293, 0.9479], ["Al", 0.4836, 0.3563, 0.885], ["O", 0.6421, 0.8246, 0.9622], ["Zr", 0.8639, 0.2366, 0.7515], ["Zr", 0.5295, 0.1655, 0.7615], ["O", 0.5713, 0.1378, 0.833], ["O", 0.1694, 0.3182, 0.9648], ["Zr", 0.4861, 0.8321, 0.7478], ["N", 0.2445, 0.0039, 0.8301], ["N", 0.3468, 0.5092, 0.8488], ["O", 0.0519, 0.5689, 0.7926], ["O", 0.9966, 0.2068, 0.7183], ["N", 0.4939, 0.5243, 0.6696], ["N", 0.8484, 0.3433, 0.7133], ["Zr", 0.8448, 0.5213, 0.8068], ["O", 0.0005, 0.999, 0.7942], ["O", 0.0517, 0.3695, 0.8399], ["Zr", 0.5322, 0.1393, 0.9326], ["O", 0.832, 0.4291, 0.8548], ["O", 0.7897, 0.919, 0.9058], ["O", 0.3353, 0.1628, 0.9609], ["O", 0.0293, 0.7044, 0.9043], ["Zr", 0.6729, 0.1599, 0.6929], ["Zr", 0.6494, 0.6391, 0.9333], ["N", 0.743, 0.3457, 0.7742], ["N", 0.1629, 0.345, 0.6669], ["O", 0.2312, 0.6778, 0.8432], ["O", 0.1457, 0.8522, 0.7729], ["O", 0.8005, 0.1044, 0.8521], ["N", 0.6978, 0.1325, 0.9117], ["O", 0.8434, 0.1845, 0.6635], ["O", 0.6652, 0.5905, 0.821], ["O", 0.4917, 0.0082, 0.664], ["O", 0.0033, 0.9968, 0.6639], ["Al", 0.3215, 0.5207, 0.6914], ["O", 0.506, 0.6938, 0.9133], ["Zr", 0.3203, 0.9844, 0.6954], ["Zr", 0.2296, 0.81, 0.8103], ["Zr", 0.6094, 0.9771, 0.8133], ["N", 0.313, 0.8247, 0.722], ["O", 0.3101, 0.6572, 0.6637], ["O", 0.6313, 0.8217, 0.7834], ["Zr", 0.0554, 0.9279, 0.8593], ["Al", 0.6163, 0.7089, 0.6909], ["N", 0.8372, 0.6511, 0.7736], ["Al", 0.172, 0.0185, 0.7888], ["N", 0.4876, 0.164, 0.7152], ["O", 0.0748, 0.3111, 0.7833], ["O", 0.0174, 0.9999, 0.9619]]}, "definitions": "The barrier for holes is the channel's valence edge less the insulator's, and that for electrons is the insulator's conduction edge less the channel's. By our own rule, the glass's valence edge passes over one filled level for every 20 anions, which in oxides usually puts it 0.2 to 0.7 eV under the highest, and with nitrogen can put it further. Its conduction edge passes over up to as many empty levels that are spread over fewer than ten atoms.", "run_times": ["r²SCAN and HSE06 on the channel's crystal (8 atoms): 8 s on 16 vCPUs (Intel Xeon).", "melt, quench and vibrations of the glass with PET-MAD, 6 runs (110 atoms): 2,442 to 2,514 s each on 4 vCPUs (AMD EPYC).", "r²SCAN relaxation of the glass in the DFT code, 6 runs (110 atoms): 165 to 437 s each on 16 vCPUs (AMD EPYC).", "levels of the glass in the DFT code, once with HSE06 and twice with dielectric-dependent PBE0, 6 runs (110 atoms): 210 to 384 s each on 16 vCPUs (AMD EPYC, Intel Xeon).", "melt and quench of the insulator on the channel with PET-MAD, 10 runs (281 atoms): 1,113 to 1,869 s each on 16 vCPUs (AMD EPYC).", "r²SCAN relaxation of the stack in the DFT code, 10 runs (377 atoms): 162 to 458 s each on 16 vCPUs (Intel Xeon)."]}